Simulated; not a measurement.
{"formula": "CsRbPtF6", "space_group": "P-31c", "property": "orbital make-up of the electronic states", "method": {"name": "r²SCAN, with Löwdin's projections of the states", "program": "our DFT code", "known_error": "In our tests on 61 crystals, our DFT code and VASP agreed within 0.05 eV on a centre and 1 point on a share nine times in ten, but another choice of orbitals often changes a share by 10 to 60% of itself, and typically moves a centre by 0.1 eV, or by 0.3 for an early metal's d and 0.7 for a metal's p."}, "notes": ["Our DFT code projects the states on free atoms' orbitals, made orthogonal by Löwdin's method, and our own script averages over energy, so counts and shares are approximate.", "A shell's centre is the mean energy of the middle 80% of its filled states, over all its element's atoms, and its marks are the means around their 10% and 90% points. Its count includes its share of the bonds, so a formally empty shell has one too.", "What a shell has below the lowest energy that is counted, as in the 2s bands of N, O and F, is left out, so its count can be short.", "Energies are from the valence-band top, and states are counted down to −12 eV, or −17 for Cs 5p and Rb 4p. A shell may have gaps between its marks, so its centre is a mean and needn't be a level. Weight in a distant band can pull a mark far out, and the centre too.", "The shares of the highest filled and the lowest empty state are means over any states that are degenerate with them. Those within 0.3 eV can differ, since a flatter band nearby can outweigh that state.", "The rest of the states lies in shells that aren't named, such as most elements' outer s, or in no orbital, as between the atoms. Most metals' empty p shells aren't projected on, so their neighbours' counts and shares take in part of that weight.", "The empty d shell of Cs isn't projected on, so the other atoms' shares take in part of that weight.", "These states are calculated without spin–orbit coupling, which would split Cs 5p, Pt 5d and Rb 4p.", "The remaining notes are on the crystal's structure and ground state.", "In our tests on compounds of Rh, Ir, Pd, Pt or Au with oxygen or a halogen, the gap in r²SCAN was typically 30 to 50% narrower than HSE06's, which may itself be too wide.", "With spin–orbit coupling a gap in r²SCAN is usually too narrow, so it needn't be nearer the real one than the gap without."], "structure": {"cell": {"a": 6.749, "c": 9.767}, "sites": [["Cs", "2b", 0, 0, 0], ["Rb", "2c", "1/3", "2/3", 0.25], ["Pt", "2d", "2/3", "1/3", 0.25], ["F", "12i", 0.0938, 0.428, 0.6384]], "relaxed_in": "r²SCAN", "starting_structure": "a calculated one from the Alexandria database"}, "values": {"filled_shells": {"Cs 5p": {"electrons_per_atom": 6.0, "centre_eV": -5.98, "lower_mark_eV": -6.5, "upper_mark_eV": -4.6}, "Rb 4p": {"electrons_per_atom": 6.0, "centre_eV": -8.53, "lower_mark_eV": -8.6, "upper_mark_eV": -8.4}, "Pt 5d": {"electrons_per_atom": 7.4, "centre_eV": -2.97, "lower_mark_eV": -6.1, "upper_mark_eV": 0.0}, "F 2p": {"electrons_per_atom": 5.6, "centre_eV": -3.2, "lower_mark_eV": -5.6, "upper_mark_eV": -1.4}}, "shares_within_0.3_eV_of_the_valence_band_top_percent": {"Pt 5d": 54, "F 2p": 44, "the rest": 2}, "shares_within_0.3_eV_of_the_conduction_band_bottom_percent": {"Pt 5d": 55, "F 2p": 39, "the rest": 6}, "shares_of_the_highest_filled_state_percent": {"Pt 5d": 52, "F 2p": 46, "the rest": 2}, "shares_of_the_lowest_empty_state_percent": {"Pt 5d": 56, "F 2p": 37, "the rest": 7}}, "ground_state": {"method": "r²SCAN", "program": "our DFT code", "energy_above_hull_meV_per_atom": 58, "magnetic_order": "none"}, "notes_on_the_results": {"notes": ["The highest energy at which Cs 5p holds most of the states is −6.08 eV, with no empty range between that and the next filled states. The highest energy at which Rb 4p holds most of the states is −8.48 eV, and the next band begins 1.85 eV above that."]}, "run_times": {"this_property": ["Our DFT code, r²SCAN single point with density of states (18 atoms, 75 k-points, 600-point k-mesh for the density of states): 23 s on 16 vCPUs (Intel Xeon)."]}}